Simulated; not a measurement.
{"formula": "La2IrSn4", "space_group": "Amm2", "property": "relaxed structure and formation energy", "method": {"name": "r²SCAN", "program": "dft", "known_error": "On alloys and other crystals with few anions or none in our tests, it missed measured formation enthalpies by 0.05 eV per atom and volumes by 1.5% on average. Its competing phases and elements may have used any of our builds. Put on one zero, their energies agreed within 0.13 meV per atom in nine of ten, but about one magnetic run in fifty ended in another state."}, "notes": ["The values with spin–orbit coupling rest on a further run, with no atom moved. All the others leave it out.", "The hull is built from a list of measured and predicted phases of these elements, in the same method. Most of those were relaxed by a learned potential and then loosely by DFT, which in a few left the potential's cell as it was.", "In our tests the cohesive energies of 22 transition metals missed by 0.4 eV per atom on average, and a compound carries its elements' errors in proportion.", "The states at the Fermi level are averaged over about 0.1 eV.", "A label such as La1 counts that element's sites, in the structure's order.", "The formation energy is relative to double hcp La, fcc Ir and grey Sn.", "The relaxed crystal is itself among the listed phases, one from the Materials Project.", "r²SCAN puts grey tin, the reference for Sn, about 0.1 eV per atom too far below white tin, the metal (against the real difference in Mehl et al., arXiv:2010.07168). So a metal's formation energy can be about 0.1 eV too high for each Sn atom, as our fit to measured intermetallics also finds, with a wide scatter. That changes its energy above the hull only where elemental Sn is a competing phase."], "values": {"formation_energy_eV_per_atom": -0.732, "energy_above_hull_meV_per_atom": 50, "cohesive_energy_eV_per_atom": 4.74, "band_gap_eV": 0.0, "states_at_fermi_level_per_eV_per_atom": 0.5, "unenhanced_sommerfeld_coefficient_mJ_per_K2_per_mol_of_atoms": 1.19, "density_g_per_cm3": 8.25, "volume_Å3_per_atom": 27.17, "magnetic_order": "none", "formation_energy_with_spin_orbit_eV_per_atom": -0.731, "band_gap_with_spin_orbit_eV": 0.0, "states_at_fermi_level_with_spin_orbit_per_eV_per_atom": 0.51, "dimensions_of_bonding": 3, "is_polar": true, "nearest_neighbours_Å": {"Ir–Sn": 2.58, "Sn–Sn": 2.95, "La–Sn": 3.32}, "neighbours": {"La1": "10 Sn (4 at 3.32, 4 at 3.37 and 2 at 3.55 Å)", "La2": "10 Sn at 3.46 to 3.79 Å and 4 Ir at 3.56 Å", "Ir": "5 Sn (1 at 2.58, 2 at 2.63 and 2 at 2.65 Å) and 4 La at 3.56 Å", "Sn1 and Sn4": "2 Ir at 2.63 to 2.65 Å (121° apart), 4 Sn at 3.26 Å and 4 La at 3.32 to 3.57 Å", "Sn2": "1 Ir at 2.58 Å, 2 Sn at 2.95 Å and 6 La (4 at 3.46 and 2 at 3.55 Å)", "Sn3": "2 Sn at 2.95 Å (102° apart) and 6 La (4 at 3.37 and 2 at 3.79 Å)"}, "lowest_mixture_of_other_formulas": [{"formula": "LaIrSn2", "space_group": "Cmcm", "share_of_atoms": 0.457, "formation_energy_eV_per_atom": -0.779, "structure_is_by_analogy": true}, {"formula": "La3Sn5", "space_group": "Fdd2", "share_of_atoms": 0.4, "formation_energy_eV_per_atom": -0.801, "structure_is_by_analogy": true}, {"formula": "La3Ir4Sn13", "space_group": "Pm-3n", "share_of_atoms": 0.143, "formation_energy_eV_per_atom": -0.564, "structure_is_from": "the Materials Project"}], "energy_above_that_mixture_meV_per_atom": 25}, "structure": {"cell": {"a": 4.593, "b": 4.624, "c": 17.909}, "sites": [["La", "2a", 0, 0, 0], ["La", "2b", 0.5, 0, 0.2148], ["Ir", "2a", 0, 0, 0.7945], ["Sn", "2a", 0, 0, 0.367], ["Sn", "2a", 0, 0, 0.6506], ["Sn", "2b", 0.5, 0, 0.5475], ["Sn", "2b", 0.5, 0, 0.8664]], "relaxed_in": "r²SCAN", "before_relaxation": {"source": "a calculated one from the Materials Project", "space_group": "Amm2", "cell": {"a": 4.691, "b": 4.73, "c": 17.169}, "sites": [["La", "2a", 0, 0, 0], ["La", "2b", 0.5, 0, 0.2051], ["Ir", "2a", 0, 0, 0.7942], ["Sn", "2a", 0, 0, 0.3645], ["Sn", "2a", 0, 0, 0.6429], ["Sn", "2b", 0.5, 0, 0.5294], ["Sn", "2b", 0.5, 0, 0.8663]]}}, "notes_on_the_results": {"notes": ["DFT reaches this structure both by itself and after a learned potential has taken the relaxation's first steps. No distortion of lower symmetry was looked for, except any that an order of spins or orbitals brings, so the crystal may be unstable against one.", "The crystal lies 50 meV per atom above another structure of this formula, one built by analogy in space group Pnma. That structure has a formation energy of −0.782 eV per atom and 26.7 Å³ per atom, and is listed with 28 atoms in its primitive cell. On its own mesh of k-points, that structure's gap is zero in r²SCAN.", "No lower state came from starting with parallel or opposed spins."]}, "run_times": {"relaxation_and_ground_state": ["r²SCAN single point, 11 runs: from 13 s (7 atoms, 160 k-points, light settings) to 42 s (14 atoms, 80 k-points, spin-polarised, light settings) on 4 vCPUs, summing to 4.6 min.", "r²SCAN single point, 2 runs (14 atoms, spin-polarised, light settings): 14 s (80 k-points) and 15 s (98 k-points) on 16 vCPUs (AMD EPYC).", "r²SCAN relaxation (7 atoms, 196 k-points, 6 steps): 16 s on 16 vCPUs (AMD EPYC).", "r²SCAN relaxation (7 atoms, 72 k-points, 6 steps): 22 s on 4 vCPUs (AMD EPYC).", "r²SCAN single point with band energies (7 atoms, 280 k-points, bands at 214 k-points): 18 s on 16 vCPUs (AMD EPYC).", "r²SCAN single point with density of states (7 atoms, 100 k-points, 800-point k-mesh for the density of states): 30 s on 4 vCPUs (AMD EPYC).", "r²SCAN+SOC single point with density of states (7 atoms, 100 k-points, 800-point k-mesh for the density of states): 33 s on 16 vCPUs (AMD EPYC).", "Together these used 47 vCPU-minutes."]}}